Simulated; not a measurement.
{"formula": "LaYCo2", "space_group": "Pmc2_1", "property": "Bader charges", "method": {"name": "r²SCAN, with Bader's analysis of the density", "program": "our DFT code", "known_error": "In our tests on over 100 crystals, our DFT code's and VASP's mean charges of an element differed by 0.01 e in the median, and by about 0.3 e at most, in perchlorates, where our DFT code's match a calculation with all the electrons."}, "notes": ["A Bader charge is not an oxidation state: in a salt it's usually smaller, and in an alloy it also counts how the atoms share the space.", "Our own script averages the atoms' charges, and gives any maximum of the density on a bond between two like atoms of a non-metal or metalloid to those atoms.", "Electrons between the atoms, as in an electride, count as an atom's unless the density has a maximum there.", "The remaining notes are on the crystal's structure and ground state.", "r²SCAN puts the magnetic metals Cr, Fe and Co too low in energy beside many of their compounds, so one that has been made can seem unstable, most of all where that element is among its competing phases.", "r²SCAN can give a metal moments that are too large, or that the real one lacks, and can choose the wrong order."], "structure": {"cell": {"a": 3.951, "b": 6.046, "c": 7.731}, "sites": [["La", "2a", 0, 0.1119, 0], ["Y", "2b", 0.5, 0.3868, 0.3657], ["Co", "2a", 0, 0.3583, 0.6575], ["Co", "2b", 0.5, 0.1922, 0.7027]], "relaxed_in": "r²SCAN", "starting_structure": "a calculated one from the Alexandria database"}, "values": {"mean_charges_e": {"La": 1.16, "Y": 1.43, "Co": -1.29}, "mean_basin_volumes_Å3": {"La": 25.8, "Y": 19.0, "Co": 23.8}}, "ground_state": {"method": "r²SCAN", "program": "our DFT code", "energy_above_hull_meV_per_atom": 96, "magnetic_order": "antiferromagnetic"}, "run_times": {"this_property": ["Our DFT code, r²SCAN single point with Bader charges (8 atoms, 480 k-points, spin-polarised): 56 s on 16 vCPUs (AMD EPYC)."]}}